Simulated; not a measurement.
{"formula": "ZnAl2Se2S2", "space_group": "Pm", "property": "spin–orbit splittings at the band edges", "method": {"name": "r²SCAN with spin–orbit coupling", "program": "dft", "known_error": "In our tests on 11 semiconductors with no atom heavier than tellurium, r²SCAN's split-off energies were typically 5% under the measured ones (in Carrier and Wei, arXiv:cond-mat/0403409), while its gaps are usually too narrow, and its spin splittings have had only one test against measurement (Sakano et al., arXiv:1205.3005)."}, "notes": ["The bands, and so the gap, were made self-consistent with spin–orbit coupling, with no atom moved.", "Coordinates of k are in the reciprocal axes of the conventional cell.", "The remaining notes are on the crystal's structure and ground state.", "The gap in r²SCAN is typically 20 to 30% too narrow, by our tests."], "caution": "The crystal's structure or ground state is in some doubt; see the notes after the results.", "values": {"r²SCAN_gap_without_the_coupling_eV": 2.48, "r²SCAN_gap_with_the_coupling_eV": 2.49, "valence_top_at": "near k = (0, 0, 0.17)", "conduction_bottom_at": "Γ", "valence_spin_splitting_meV": 0, "conduction_spin_splitting_meV": 0, "conduction_spin_splitting_coefficient_α_eV_Å": 0.12}, "structure": {"cell": {"a": 6.276, "b": 3.763, "c": 6.833, "beta": 90.42}, "sites": [["Zn", "1a", 0, 0, 0], ["Al", "1b", 0.0112, 0.5, 0.482], ["Al", "1b", 0.4484, 0.5, 0.8019], ["Se", "1a", 0.8435, 0, 0.323], ["Se", "1b", 0.8463, 0.5, 0.8101], ["S", "1a", 0.3686, 0, 0.982], ["S", "1b", 0.3583, 0.5, 0.4942]], "relaxed_in": "r²SCAN", "starting_structure": "a calculated one from the Materials Project"}, "ground_state": {"method": "r²SCAN", "program": "dft", "energy_above_hull_meV_per_atom": 60, "magnetic_order": "none"}, "notes_on_the_results": {"notes": ["Without the coupling, neither edge is a threefold level that lies clear of the other bands, so no split-off energy is given.", "Spins at the valence edge: the band's two branches lie within 1 meV of each other. The edge lies 0.153 Å⁻¹ from Γ, where time reversal makes them meet, and 3.0 meV higher than the band there. That is more than the splitting, so the edge has been moved by something else, and no linear coefficient describes it. Close to Γ the band's branches part by 2αk, with α of 0.06 eV Å along [0 1 0] and next to nothing across it, which doesn't count as the edge's.", "Spins at the conduction edge: the band's two branches lie within 1 meV of each other. Near Γ they part by 2αk, with a linear coefficient α of 0.12 eV Å across [1 0 0] and next to nothing along it. The spins circle round the point at right angles to k, in Rashba's pattern. Their component along any one axis makes up at most 54% of their squared length, with each direction of k weighted by its splitting squared. Rashba's pattern makes up 100% of the spins' squared length, with the same weights.", "The remaining notes are on the crystal's structure and ground state.", "Another structure of this formula, one from the Materials Project in space group C2, lies 51 meV per atom below the crystal."]}, "run_times": {"this_property": ["r²SCAN+SOC single point with band energies (7 atoms, 60 k-points, with a search for the band edges over many further k-points): 21 s on 16 vCPUs (AMD EPYC)."]}}